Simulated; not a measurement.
{"formula": "RbNiThS3", "space_group": "Cmcm", "property": "orbital make-up of the electronic states", "method": {"name": "r²SCAN+rVV10, with Löwdin's projections of the states", "program": "our DFT code", "known_error": "In our tests on 61 crystals, our DFT code and VASP agreed within 0.05 eV on a centre and 1 point on a share nine times in ten, but another choice of orbitals often changes a share by 10 to 60% of itself, and typically moves a centre by 0.1 eV, or by 0.3 for an early metal's d and 0.7 for a metal's p."}, "notes": ["Our DFT code projects the states on free atoms' orbitals, made orthogonal by Löwdin's method, and our own script averages over energy, so counts and shares are approximate.", "A shell's centre is the mean energy of the middle 80% of its filled states, over all its element's atoms, and its marks are the means around their 10% and 90% points. Its count includes its share of the bonds, so a formally empty shell has one too.", "Energies are from the valence-band top, and states are counted down to −12 eV, or −17 for Rb 4p, Th 6d and S 3p. A shell may have gaps between its marks, so its centre is a mean and needn't be a level. Weight in a distant band can pull a mark far out, and the centre too.", "The shares of the highest filled and the lowest empty state are means over any states that are degenerate with them. Those within 0.3 eV can differ, since a flatter band nearby can outweigh that state.", "In reality the 5f states of Th are much changed by spin–orbit coupling and by correlation, which are left out, so their figures are only a rough guide.", "The rest of the states lies in shells that aren't named, such as most elements' outer s, or in no orbital, as between the atoms. Most metals' empty p shells aren't projected on, so their neighbours' counts and shares take in part of that weight.", "The d shell of Th is wide enough to take in part of the neighbours' states, so its weight in the filled states can be too high.", "The f shell of Th is empty in the free atom, so its count is mixed in from other states, and its weight in the filled states depends much on the projection.", "r²SCAN puts the empty f levels of Th too low, so their share of the lowest empty states can be too high.", "These states are calculated without spin–orbit coupling, which would split Rb 4p, Th 5f and Th 6d.", "The remaining notes are on the crystal's structure and ground state.", "r²SCAN's large moments can open a gap in a chalcogenide or pnictide of Fe, Co or Ni that is really a metal, as FeSe is, though a real gap may also be over twice as wide.", "r²SCAN+rVV10 can choose the wrong magnetic order, or give one to a crystal that really has none."], "values": {"filled_shells": {"Rb 4p": {"electrons_per_atom": 6.0, "centre_eV": -11.09, "lower_mark_eV": -11.3, "upper_mark_eV": -11.0}, "Ni 3d": {"electrons_per_atom": 8.7, "centre_eV": -1.53, "lower_mark_eV": -3.8, "upper_mark_eV": -0.2}, "Th 6d": {"electrons_per_atom": 2.4, "centre_eV": null, "lower_mark_eV": null, "upper_mark_eV": -1.1}, "Th 5f": {"electrons_per_atom": 0.7, "centre_eV": -2.0, "lower_mark_eV": -4.0, "upper_mark_eV": -0.3}, "S 3p": {"electrons_per_atom": 4.7, "centre_eV": -3.16, "lower_mark_eV": -4.6, "upper_mark_eV": -1.3}}, "shares_within_0.3_eV_of_the_valence_band_top_percent": {"Ni 3d": 72, "S 3p": 16, "Th 6d": 5, "Th 5f": 4, "the rest": 3}, "shares_within_0.3_eV_of_the_conduction_band_bottom_percent": {"Ni 3d": 69, "S 3p": 16, "Th 5f": 5, "Th 6d": 3, "the rest": 6}, "shares_of_the_highest_filled_state_percent": {"Ni 3d": 65, "S 3p": 22, "Th 5f": 10, "the rest": 4}, "shares_of_the_lowest_empty_state_percent": {"Ni 3d": 66, "S 3p": 14, "Th 5f": 6, "Th 6d": 5, "the rest": 10}}, "structure": {"cell": {"a": 4.088, "b": 13.955, "c": 10.697}, "sites": [["Rb", "4c", 0, 0.2606, 0.25], ["Ni", "4c", 0, 0.5356, 0.25], ["Th", "4a", 0, 0, 0], ["S", "4c", 0, 0.9509, 0.25], ["S", "8f", 0, 0.3751, 0.5684]], "relaxed_in": "r²SCAN+rVV10", "starting_structure": "a calculated one from the Open Quantum Materials Database"}, "ground_state": {"method": "r²SCAN+rVV10", "program": "our DFT code", "energy_above_hull_meV_per_atom": 30, "magnetic_order": "antiferromagnetic"}, "notes_on_the_results": {"notes": ["Part of Th 6d lies far down, among the s bands, which pull its lower mark down to −12.8 eV, and can pull its centre too, which comes out at −4.51 eV, so neither is given as a value.", "The highest energy at which Rb 4p holds most of the states is −10.89 eV, and the next band begins 5.10 eV above that."]}, "run_times": {"this_property": ["Our DFT code, r²SCAN+rVV10 single point with density of states (24 atoms, 60 k-points, 336-point k-mesh for the density of states, spin-polarised): 77 s on 16 vCPUs (AMD EPYC)."]}}